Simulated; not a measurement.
{"formula": "Sc2MnGeSi", "space_group": "C2/m", "property": "altermagnetism and spin splitting", "method": {"name": "r²SCAN", "program": "dft", "known_error": "Its classing of a given order agreed with a second analysis for all 137 antiferromagnets in our tests, so it is as sure as the calculated order and structure."}, "notes": ["These values belong to the calculated collinear order, which may well not be the real one, and another order would have others.", "In the calculated order, spins are opposed in all of the Mn–Mn pairs at 3.05 Å and in none at 4.02 Å. The real crystal's pattern can be another.", "The remaining notes are on the crystal's structure and ground state.", "r²SCAN can give a metal moments that are too large, or that the real one lacks, and can choose the wrong order."], "values": {"is_altermagnet": false, "largest_spin_moment_within_a_sphere_μB": 3.13}, "structure": {"cell": {"a": 10.276, "b": 4.02, "c": 9.605, "beta": 117.9}, "sites": [["Sc", "4i", 0.0069, 0, 0.1747], ["Sc", "4i", 0.1846, 0, 0.6109], ["Mn", "4i", 0.2746, 0, 0.1295], ["Ge", "4i", 0.4764, 0, 0.6183], ["Si", "4i", 0.3662, 0, 0.934]], "relaxed_in": "r²SCAN", "starting_structure": "a calculated one from the Open Quantum Materials Database"}, "ground_state": {"method": "r²SCAN", "program": "dft", "energy_above_hull_meV_per_atom": 0, "magnetic_order": "antiferromagnetic"}, "notes_on_the_results": {"notes": ["It isn't an altermagnet, since an inversion takes one spin's atoms to the other's, which makes the two spins' bands the same at every k-point. None of the orders that were searched is one."]}}